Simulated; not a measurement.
{"formula": "Sr5BiNi2O10", "space_group": "I4/mmm", "property": "plasma frequency and Fermi velocity", "method": {"name": "r²SCAN+U (U = 2.4 eV on Ni)", "program": "The DFT code and BoltzTraP2 26.3.1", "known_error": "In our tests on 28 metals, its plasma frequencies missed the measured ones by 13% in the median and were mostly too high, most of all in the magnets Fe and FeSn, at 1.7 and 2.6 times the measured."}, "notes": ["BoltzTraP2 interpolated the bands from 525 irreducible k-points. The sums over the Fermi surface are at 300 K, without spin–orbit coupling. The plasma frequency is Drude's, unscreened. All electrons are taken to have one mean free path λ, which isn't calculated. Correlations that make electrons heavier are left out.", "These figures depend on the U, and this method can leave a real Mott insulator metallic.", "These are the figures of the magnetic order that is given, and can change much with that order.", "The remaining notes are on the crystal's structure and ground state.", "r²SCAN+U can choose the wrong magnetic order, or give one to a crystal that really has none."], "caution": "The crystal's structure or ground state is in some doubt; see the notes after the results.", "values": {"plasma_frequency_eV": 1.8, "rms_fermi_velocity_1e5_m_per_s": 3.54, "resistivity_times_mean_free_path_1e-16_ohm_m2": 58.1, "lowest_plasma_frequency_eV": 1.66, "highest_plasma_frequency_eV": 1.87, "resistivity_times_mean_free_path_along_best_axis_1e-16_ohm_m2": 54.6, "resistivity_times_mean_free_path_along_worst_axis_1e-16_ohm_m2": 66.8, "spin_polarisation_of_current_percent": 98}, "structure": {"cell": {"a": 5.312, "c": 17.667}, "sites": [["Sr", "2a", 0, 0, 0], ["Sr", "8g", 0, 0.5, 0.151], ["Bi", "2b", 0, 0, 0.5], ["Ni", "4e", 0, 0, 0.2463], ["O", "4c", 0, 0.5, 0], ["O", "4e", 0, 0, 0.1353], ["O", "4e", 0, 0, 0.3751], ["O", "8f", 0.25, 0.25, 0.25]], "relaxed_in": "r²SCAN+U (U = 2.4 eV on Ni)", "starting_structure": "a calculated one from the Materials Project"}, "ground_state": {"method": "r²SCAN+U", "program": "dft", "energy_above_hull_meV_per_atom": 67, "magnetic_order": "ferromagnetic"}, "notes_on_the_results": {"notes": ["The plasma frequency is 1.87 eV in the ab plane and 1.66 along c, with a root mean square of 1.80.", "The resistivity times λ is 54.6 × 10⁻¹⁶ Ω m² in the ab plane and 66.8 along c, with a harmonic mean of 58.1.", "The mean plasma frequency is 1.79 eV for the majority spin and 0.17 eV for the minority spin, which add in squares. In these sums the two spins have 0.13 and 0.00 states per eV and atom. With one relaxation time, the current's spin polarisation is 98%, in favour of the majority spin.", "The remaining notes are on the crystal's structure and ground state.", "The crystal comes out as a metal with its U, which suits insulators: a U favours moments, and an order of charges or orbitals that would open a gap can be missed."]}, "run_times": {"this_property": ["r²SCAN+U single point with band energies, 7 runs (18 atoms, 392 k-points, spin-polarised): from 15 s (bands at 38 k-points) to 52 s (bands at 525 k-points) on 16 vCPUs (AMD EPYC), summing to 4.6 min.", "BoltzTraP2, band interpolation and Boltzmann transport, 4 runs (18 atoms, 7 bands): from 2 s (38 irreducible k-points) to 5 s (525 irreducible k-points) on 4 vCPUs (AMD EPYC), summing to 13 s.", "Together these used 74 vCPU-minutes."]}}